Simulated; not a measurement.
{"formula": "Hf3Co8Cu", "space_group": "R3m", "property": "vacancy", "of": {"defect": "Hf vacancy", "site": ["Hf", "3a", 0, 0, 0.5144], "charge": 0}, "method": {"name": "r²SCAN supercell, relaxed in a fixed cell", "program": "dft", "known_error": "In 25 pure metals the vacancy's energy was 0.3 eV from the measured one on average and up to 1.1 eV off; no alloy or metallic compound was checked, and of magnetic compounds only two oxides, whose O vacancies were 0.3 and 0.9 eV too high."}, "notes": ["It is in a ferromagnetic supercell of 48 atoms that repeats every 9.6 Å.", "In the compound the chemical potential of Hf is at most its element's, and wherever it is lower, the vacancy costs less by as much.", "An element's sites are numbered in the order in which the structure lists them.", "The values leave out spin–orbit coupling.", "The remaining notes are on the crystal's structure and ground state.", "r²SCAN puts the magnetic metals Cr, Fe and Co too low in energy beside many of their compounds, so one that has been made can seem unstable, most of all where that element is among its competing phases.", "r²SCAN can give a metal moments that are too large, or that the real one lacks, and can choose the wrong order."], "values": {"formation_energy_with_its_atom_put_in_its_element_eV": 2.67, "the_same_with_no_atom_moved_eV": 3.23, "element_as": "hcp Hf (space group P6_3/mmc)", "change_of_net_moment_muB": 2.3}, "structure": {"cell": {"a": 4.816, "c": 23.523}, "sites": [["Hf", "3a", 0, 0, 0], ["Hf", "3a", 0, 0, 0.129], ["Hf", "3a", 0, 0, 0.5144], ["Co", "3a", 0, 0, 0.3171], ["Co", "3a", 0, 0, 0.8175], ["Co", "9b", 0.1666, 0.8334, 0.4], ["Co", "9b", 0.1652, 0.8348, 0.9016], ["Cu", "3a", 0, 0, 0.6343]], "relaxed_in": "r²SCAN", "starting_structure": "a calculated one from the Alexandria database"}, "ground_state": {"method": "r²SCAN", "program": "dft", "energy_above_hull_meV_per_atom": 38, "magnetic_order": "ferromagnetic"}, "notes_on_the_results": {"notes": ["Of the sites that DFT relaxed, the cheapest is Hf3.", "Relaxing moves the nearest atoms: 12 Co by 0.01 Å outwards on average; 1 Cu by 0.10 Å inwards; 3 Hf by 0.29 Å inwards.", "A learned potential (PET-OMat) gave DFT its first guesses, and found no other low minimum by pushing the atoms around this vacancy. Also relaxed: Hf2, 0.18 eV higher (its largest move is Hf's 0.30 Å). A further site was relaxed only with that potential, which can't rule out Hf1."]}, "run_times": {"this_property": ["The learned potential PET-OMat, relaxations of a supercell with a vacancy (47 atoms, 3 defect positions): 39 s on 16 vCPUs (AMD EPYC).", "r²SCAN relaxation in a fixed cell, 3 runs (3×3×3 k-mesh, spin-polarised): from 73 s (47 atoms, 5 steps) to 2.8 min (48 atoms, 6 steps) on 16 vCPUs (AMD EPYC), summing to 5.3 min.", "r²SCAN single point, 5 runs (spin-polarised): from 51 s (47 atoms, 3×3×3 k-mesh) to 3.6 min (47 atoms, 6×6×6 k-mesh) on 16 vCPUs (AMD EPYC), summing to 10 min.", "r²SCAN single point (12 atoms, 108 k-points, spin-polarised): 25 s on 4 vCPUs (Intel Xeon).", "Together these used 4.3 vCPU-hours.", "Its runs, timed or not, include those on the perfect crystal, but not any shared ones behind its element's energy."]}}